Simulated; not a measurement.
{"formula": "LaMgAuP2", "space_group": "P3m1", "property": "Bader charges", "method": {"name": "r²SCAN, with Bader's analysis of the density", "program": "our DFT code", "known_error": "In our tests on over 100 crystals, our DFT code's and VASP's mean charges of an element differed by 0.01 e in the median, and by about 0.3 e at most, in perchlorates, where our DFT code's match a calculation with all the electrons."}, "notes": ["Sites are numbered by element in the order of the structure's list, and are given only where an element's atoms differ by 0.05 e or more.", "A Bader charge is not an oxidation state: in a salt it's usually smaller, and in an alloy it also counts how the atoms share the space.", "Our own script averages the atoms' charges, and gives any maximum of the density on a bond between two like atoms of a non-metal or metalloid to those atoms.", "The values leave out spin–orbit coupling."], "values": {"mean_charges_e": {"La": 1.69, "Mg": 1.64, "Au": -0.46, "P": -1.44}, "charges_of_unlike_sites_e": {"P1": -1.01, "P2": -1.87}, "mean_basin_volumes_Å3": {"La": 21.3, "Mg": 6.3, "Au": 25.2, "P": 28.1}}, "structure": {"cell": {"a": 4.243, "c": 6.985}, "sites": [["La", "1a", 0, 0, 0], ["Mg", "1b", "1/3", "2/3", 0.4005], ["Au", "1c", "2/3", "1/3", 0.664], ["P", "1b", "1/3", "2/3", 0.7658], ["P", "1c", "2/3", "1/3", 0.2674]], "relaxed_in": "r²SCAN", "starting_structure": "a calculated one, made by putting other elements into a structure from the Materials Project or the Crystallography Open Database and relaxing it with the learned potential PET-OMat"}, "ground_state": {"method": "r²SCAN", "program": "our DFT code", "energy_above_hull_meV_per_atom": 0, "magnetic_order": "none"}, "notes_on_the_results": {"notes": ["The remaining notes are on the crystal's structure and ground state.", "At its size, the gap in r²SCAN is typically 20 to 40% too narrow, by our tests, and can be under half the real one."]}, "run_times": {"this_property": ["Our DFT code, r²SCAN single point with Bader charges (5 atoms, 450 k-points): 11 s on 4 vCPUs (AMD EPYC)."]}}